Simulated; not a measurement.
{"formula": "Ca3AlTi2Si3O14F", "space_group": "P-1", "property": "electric field gradients and quadrupole couplings", "method": {"name": "r²SCAN", "program": "dft", "known_error": "In our tests on 74 crystals, 83 quadrupole couplings of various elements lay typically 10% from the measured ones, and within 25% four times in five, though small ones can be far off."}, "notes": ["The gradients are for atoms at rest. Vzz is the tensor's principal value of largest size. A coupling is the size of eQVzz/h, for the isotope's tabulated quadrupole moment Q (Stone, IAEA, INDC(NDS)-0833, 2021). A site's number counts its element's sites in the structure's order.", "The remaining notes are on the crystal's structure and ground state.", "In a wide-gap oxide of Ti, V, Nb, Ta, Mo or W, the gap in r²SCAN is typically 0 to 15% below the measured edge of absorption, by our tests."], "caution": "Some of these results are doubtful; see the notes after them.", "structure": {"cell": {"a": 5.408, "b": 7.008, "c": 14.816, "alpha": 83.62, "beta": 87.16, "gamma": 75.75}, "sites": [["Ca", "2i", 0.1076, 0.4753, 0.7801], ["Ca", "2i", 0.226, 0.1923, 0.5578], ["Ca", "2i", 0.4466, 0.1376, 0.1091], ["Al", "1a", 0, 0, 0], ["Al", "1c", 0, 0.5, 0], ["Ti", "2i", 0.3336, 0.1652, 0.3322], ["Ti", "2i", 0.3337, 0.665, 0.3307], ["Si", "2i", 0.0885, 0.9796, 0.7778], ["Si", "2i", 0.2414, 0.6904, 0.5606], ["Si", "2i", 0.4216, 0.6439, 0.1008], ["O", "2i", 0.0186, 0.181, 0.7073], ["O", "2i", 0.0377, 0.1686, 0.4159], ["O", "2i", 0.1192, 0.0338, 0.8801], ["O", "2i", 0.1214, 0.1525, 0.2248], ["O", "2i", 0.2096, 0.6303, 0.4594], ["O", "2i", 0.2105, 0.5112, 0.0984], ["O", "2i", 0.2371, 0.438, 0.3086], ["O", "2i", 0.2903, 0.483, 0.9228], ["O", "2i", 0.3146, 0.4893, 0.631], ["O", "2i", 0.3367, 0.853, 0.0347], ["O", "2i", 0.3681, 0.84, 0.7532], ["O", "2i", 0.4297, 0.8912, 0.3542], ["O", "2i", 0.452, 0.8223, 0.5624], ["O", "2i", 0.453, 0.6993, 0.2037], ["F", "2i", 0.0863, 0.2276, 0.0239]], "relaxed_in": "r²SCAN", "starting_structure": "a calculated one from the Materials Project"}, "values": {"sites": {"Ca1": {"Vzz_1e21_V_per_m2": 5.59, "asymmetry": 0.54, "isotope": "43Ca", "quadrupole_coupling_size_MHz": 5.52, "highest_NQR_line_MHz": 1.15}, "Ca2": {"Vzz_1e21_V_per_m2": 5.33, "asymmetry": 0.59, "isotope": "43Ca", "quadrupole_coupling_size_MHz": 5.26, "highest_NQR_line_MHz": 1.09}, "Ca3": {"Vzz_1e21_V_per_m2": 5.12, "asymmetry": 0.16, "isotope": "43Ca", "quadrupole_coupling_size_MHz": 5.05, "highest_NQR_line_MHz": 1.08}, "Al1": {"Vzz_1e21_V_per_m2": 2.37, "asymmetry": 0.57, "Vzz_axis": "towards a neighbouring F", "isotope": "27Al", "quadrupole_coupling_size_MHz": 8.42, "highest_NQR_line_MHz": 2.39}, "Al2": {"Vzz_1e21_V_per_m2": 2.45, "asymmetry": 0.45, "Vzz_axis": "towards a neighbouring F", "isotope": "27Al", "quadrupole_coupling_size_MHz": 8.67, "highest_NQR_line_MHz": 2.51}, "Ti1": {"Vzz_1e21_V_per_m2": -9.4, "asymmetry": 0.3, "isotope": "49Ti", "quadrupole_coupling_size_MHz": 56.1, "highest_NQR_line_MHz": 11.9}, "Ti2": {"Vzz_1e21_V_per_m2": -8.95, "asymmetry": 0.33, "isotope": "49Ti", "quadrupole_coupling_size_MHz": 53.4, "highest_NQR_line_MHz": 11.3}, "Si1": {"Vzz_1e21_V_per_m2": -0.63, "asymmetry": 0.83}, "Si2": {"Vzz_1e21_V_per_m2": 0.71, "asymmetry": 0.98}, "Si3": {"Vzz_1e21_V_per_m2": -0.99, "asymmetry": 0.82}, "O1": {"Vzz_1e21_V_per_m2": 4.97, "asymmetry": 0.13, "isotope": "17O", "quadrupole_coupling_size_MHz": 3.08, "highest_NQR_line_MHz": 0.92}, "O2": {"Vzz_1e21_V_per_m2": 4.82, "asymmetry": 0.3, "isotope": "17O", "quadrupole_coupling_size_MHz": 2.98, "highest_NQR_line_MHz": 0.879}, "O3": {"Vzz_1e21_V_per_m2": 6.21, "asymmetry": 0.24, "isotope": "17O", "quadrupole_coupling_size_MHz": 3.84, "highest_NQR_line_MHz": 1.14}, "O4": {"Vzz_1e21_V_per_m2": 4.82, "asymmetry": 0.22, "isotope": "17O", "quadrupole_coupling_size_MHz": 2.98, "highest_NQR_line_MHz": 0.886}, "O5": {"Vzz_1e21_V_per_m2": 5.13, "asymmetry": 0.25, "isotope": "17O", "quadrupole_coupling_size_MHz": 3.17, "highest_NQR_line_MHz": 0.941}, "O6": {"Vzz_1e21_V_per_m2": 6.15, "asymmetry": 0.2, "isotope": "17O", "quadrupole_coupling_size_MHz": 3.8, "highest_NQR_line_MHz": 1.13}, "O7": {"Vzz_1e21_V_per_m2": -0.68, "asymmetry": 0.35, "isotope": "17O", "quadrupole_coupling_size_MHz": 0.419, "highest_NQR_line_MHz": 0.123}, "O8": {"Vzz_1e21_V_per_m2": 6.73, "asymmetry": 0.26, "isotope": "17O", "quadrupole_coupling_size_MHz": 4.17, "highest_NQR_line_MHz": 1.23}, "O9": {"Vzz_1e21_V_per_m2": 4.99, "asymmetry": 0.17, "isotope": "17O", "quadrupole_coupling_size_MHz": 3.09, "highest_NQR_line_MHz": 0.921}, "O10": {"Vzz_1e21_V_per_m2": 5.88, "asymmetry": 0.21, "isotope": "17O", "quadrupole_coupling_size_MHz": 3.64, "highest_NQR_line_MHz": 1.08}, "O11": {"Vzz_1e21_V_per_m2": 4.88, "asymmetry": 0.22, "isotope": "17O", "quadrupole_coupling_size_MHz": 3.02, "highest_NQR_line_MHz": 0.898}, "O12": {"Vzz_1e21_V_per_m2": -0.75, "asymmetry": 0.15, "isotope": "17O", "quadrupole_coupling_size_MHz": 0.464, "highest_NQR_line_MHz": 0.139}, "O13": {"Vzz_1e21_V_per_m2": 4.86, "asymmetry": 0.23, "isotope": "17O", "quadrupole_coupling_size_MHz": 3.01, "highest_NQR_line_MHz": 0.894}, "O14": {"Vzz_1e21_V_per_m2": 5.09, "asymmetry": 0.21, "isotope": "17O", "quadrupole_coupling_size_MHz": 3.15, "highest_NQR_line_MHz": 0.938}, "F": {"Vzz_1e21_V_per_m2": 8.96, "asymmetry": 0.58}}}, "ground_state": {"method": "r²SCAN", "program": "dft", "energy_above_hull_meV_per_atom": 4, "magnetic_order": "none"}, "notes_on_the_results": {"notes": ["By Löwdin's projections, Al1's p orbital along the axis of Vzz holds 0.36 electrons, and the two across it 0.43 each on average; Al2's p orbital along the axis of Vzz holds 0.36 electrons, and the two across it 0.43 each on average. These counts move charge from anions to cations, so they compare only between sites with like neighbours, and to about 0.03 electron. In our tests an imbalance of under 0.2 electron followed the gradient poorly.", "Where the asymmetry is near 1, Vzz's sign and axis say little."]}, "run_times": {"this_property": ["r²SCAN single point with electric field gradients (48 atoms, 80 k-points): 34 s on 16 vCPUs (AMD EPYC).", "r²SCAN single point (48 atoms, 80 k-points): 46 s on 16 vCPUs (AMD EPYC).", "Together these used 21 vCPU-minutes."]}}